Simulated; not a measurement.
{"formula": "Rb2AgMgCl5", "space_group": "Cmc2_1", "property": "band gap", "method": {"name": "HSE06, without phonons or spin–orbit coupling, but for the values that name the coupling", "program": "dft"}, "values": {"band_gap_eV": 4.4, "gap_type": "direct", "valence_top_at": "Γ", "conduction_bottom_at": "Γ", "least_direct_gap_eV": 4.4, "band_gap_with_spin_orbit_eV": 4.34}, "structure": {"cell": {"a": 3.959, "b": 18.563, "c": 13.149}, "sites": [["Rb", "4a", 0, 0.1125, 0], ["Rb", "4a", 0, 0.1372, 0.3826], ["Ag", "4a", 0, 0.4592, 0.2437], ["Mg", "4a", 0, 0.2098, 0.6718], ["Cl", "4a", 0, 0.0769, 0.633], ["Cl", "4a", 0, 0.2822, 0.0461], ["Cl", "4a", 0, 0.3065, 0.3018], ["Cl", "4a", 0, 0.3408, 0.6887], ["Cl", "4a", 0, 0.4934, 0.9157]], "relaxed_in": "r²SCAN+rVV10", "starting_structure": "a calculated one from the Alexandria database"}, "ground_state": {"method": "r²SCAN+rVV10", "program": "dft", "energy_above_hull_meV_per_atom": 47, "band_gap_eV": 3.39, "magnetic_order": "none"}, "notes_on_the_results": {"notes": ["The gap with spin–orbit coupling is HSE06's, less the 0.06 eV that the coupling takes from the gap in r²SCAN on this structure."], "on_the_method": {"known_error": "In our tests on ten ionic halides to which it gave 4 to 6 eV, HSE06 was 1.1 to 2.6 eV narrower than the measured band gap."}}, "run_times": {"this_property": ["HSE06 single point with band energies (18 atoms, 10 k-points, bands at 2 k-points): 30 s on 16 vCPUs (Intel Xeon).", "r²SCAN single point, 2 runs (18 atoms): 15 s (20 k-points) and 29 s (80 k-points) on 4 vCPUs (Intel Xeon).", "r²SCAN single point with band energies (18 atoms, 20 k-points, bands at 48 k-points): 16 s on 16 vCPUs (Intel Xeon).", "r²SCAN single point with band energies (18 atoms, 20 k-points, bands at 4 k-points): 27 s on 4 vCPUs (Intel Xeon).", "r²SCAN+SOC single point with band energies (18 atoms, 20 k-points, with a search for the band edges over many further k-points): 2.2 min on 16 vCPUs (Intel Xeon).", "Together these used 52 vCPU-minutes.", "Of these, the runs added for a study of the band edges with spin–orbit coupling (methods run: r²SCAN, r²SCAN+SOC) used 44 vCPU-minutes.", "A calculation may also rest on runs that weren't added for it."]}}